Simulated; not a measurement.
{"material": "amorphous SiO₂/largely crystalline HfO₂ with an oxide layer of 75% Be and 25% Sr", "family": "dipole layers between amorphous silica and largely crystalline hafnia", "design": {"dopant": "Be", "codopant": "Sr", "share": 25}, "added_cations_1e14_per_cm2": {"Be": 5.44, "Sr": 1.81}, "method": "Learned potentials made this structure. NEP89 quenched the two films, and PET-MAD relaxed them, and then, with every mass set to 25 u, melted the middle of the stack at 5000 K, held it at 3200 K for 4.5 ps, cooled it to 1400 K in 9 ps and then to 100 K, and relaxed it. r²SCAN at 500 eV (PAW, Γ point, dipole correction) then relaxed it for up to 12 steps, towards 0.12 eV/Å. Atoms tagged 0 stayed where the potentials put them, and those tagged 2 moved as one body. The undoped stacks' and crystalline oxides' values were calculated beforehand in the DFT code, with the same PAW files. A threshold shift is the vacuum step of a blank, which is the same stack with a layer of HfO₂, less this stack's.", "check_against_measurements": "This method missed its check: for six elements, differences between mean shifts were 0.32 V off, where 0.25 was allowed and predicting no change gives 0.44. That supports a large change's direction, and not its size. The other quantities are unchecked. No measured shift was compared for Be. Measured with Sr alone, in other stacks: the most negative of five caps of unknown dose (Kirsch et al., Applied Physics Letters, 2008), whose shifts were 0.25 to 0.6 V in size (Sivasubramani et al., VLSI Symposium 2007).", "limits": "There is no silicon channel, gate metal or fixed charge, and the layer was put at the interface by hand. The potentials have no explicit long-range electrostatics. PET-MAD's energies favour large dipoles more than r²SCAN's do, so it probably exaggerates differences between layers. The slab's free faces can set its gap. The melt's height is fixed by an assumed volume for each oxide, which the added thickness mostly repeats.", "note": "This is one small glass. Its step scatters from glass to glass by 0.6 to 1.2 V, depending on the layer, so only the mean of many is a prediction. A state's shares are as the DFT code divides it among the atoms, and another division would give other shares.", "zero_of_the_shifts": "The blank only adds HfO₂ to HfO₂, which should shift nothing, yet its vacuum step lies 0.26 ± 0.05 V from that of the stack with no layer, for an unknown cause. So the zero of these shifts is unsure by about that much, and those from the blank were mostly more negative than the measured ones.", "threshold_shift_of_all_cells_V": {"mean": -0.321, "standard_error": 0.072, "cells": 128, "mean_from_the_stack_with_no_layer": -0.056}, "r2SCAN": {"vacuum_step_hafnia_less_silica_eV": 0.669, "slab_gap_eV": 4.389, "highest_filled_state_shares": {"Si": 0.0, "O": 0.94, "Hf": 0.04, "Be": 0.02, "Sr": 0.0}, "lowest_empty_state_shares": {"Si": 0.29, "O": 0.67, "Hf": 0.02, "Be": 0.0, "Sr": 0.02}, "threshold_shift_V": -1.066, "largest_force_left_eV_per_angstrom": 0.726, "dopants": {"Be": {"effective_coordination_number": 3.22, "oxygen_bond_angstrom": 1.589, "share_of_its_oxygens_on_Si": 0.39, "share_of_its_oxygens_on_Hf": 0.72}, "Sr": {"effective_coordination_number": 4.71, "oxygen_bond_angstrom": 2.487, "share_of_its_oxygens_on_Si": 0.8, "share_of_its_oxygens_on_Hf": 0.2}}, "Si_O_Si_bridges": 42, "oxygens_on_one_Si": 12, "O_O_bonds": 0}, "structure_from_the_learned_potentials": {"cell_angstrom": [10.5, 10.5, 29.0], "elements": "Si O O Si Si Si Si O O Si Si O Si O O O O O O Si O O Si O O O O Si O Si O Si O O O O O O Si O O O Si O Si O Si Si O Si O Si Si O O Si O O O O O O O Si O Si O O O O O O O O O O Hf O O O O O O Hf Hf O Hf Hf Hf Hf O Hf O O Hf Hf Hf O O O O O O Hf Hf O O O O O O O Hf O O Hf O O O O O Hf O Hf O O O O O O O Hf O Hf O Hf Hf O O O Hf O Hf Hf O O Be Be O Be Be O Sr Sr O O O O Be Be", "tags": "1110011111001010100011011001101010001010101110000111001010011011011101011112112112111111121112112111212211211121221112212111221212211211211122111111111111111111", "positions_angstrom": [[2.822, 5.021, 14.345], [4.468, 4.75, 10.535], [4.091, 7.214, 11.591], [3.596, 3.694, 6.638], [5.059, 10.08, 8.458], [9.657, 8.521, 12.816], [8.188, 0.559, 13.918], [5.382, 7.254, 13.978], [3.926, 1.128, 12.167], [9.662, 2.673, 14.779], [6.963, 6.134, 8.225], [6.933, 4.547, 8.516], [0.276, 0.29, 11.039], [4.485, 0.013, 5.248], [1.404, 5.675, 14.335], [4.47, 0.942, 7.762], [4.528, 9.482, 12.968], [0.477, 1.61, 7.905], [4.698, 9.013, 7.31], [1.615, 8.083, 7.097], [7.122, 0.232, 15.064], [10.319, 5.885, 9.344], [4.222, 6.594, 6.591], [0.212, 4.293, 11.415], [8.332, 3.495, 10.776], [10.227, 4.294, 7.247], [6.672, 10.283, 8.624], [5.045, 8.042, 12.612], [2.118, 0.031, 13.953], [5.058, 1.201, 6.244], [10.22, 1.706, 11.574], [3.952, 9.093, 5.846], [9.917, 10.474, 9.697], [4.401, 7.62, 5.31], [2.312, 8.982, 5.888], [0.42, 6.954, 7.024], [3.536, 5.013, 12.884], [8.428, 6.353, 7.523], [4.447, 3.398, 9.673], [5.656, 6.439, 7.333], [3.845, 5.686, 15.48], [4.059, 3.789, 8.185], [3.332, 0.849, 10.712], [3.369, 2.268, 9.995], [7.362, 3.305, 9.49], [4.502, 2.638, 5.794], [7.608, 0.792, 7.726], [0.862, 3.185, 7.722], [8.03, 2.126, 8.597], [7.415, 7.064, 11.306], [6.723, 5.038, 14.795], [0.891, 4.966, 10.147], [9.959, 5.845, 7.763], [2.048, 3.235, 6.622], [0.118, 9.554, 12.027], [10.395, 0.1, 8.159], [7.105, 6.869, 9.691], [1.39, 3.783, 9.149], [3.802, 5.15, 5.99], [4.335, 10.194, 9.923], [6.411, 8.334, 11.696], [8.996, 0.065, 7.296], [9.799, 5.489, 15.989], [3.533, 5.719, 11.437], [0.916, 9.347, 7.898], [9.605, 3.195, 11.798], [5.913, 2.689, 9.974], [6.993, 5.906, 12.3], [6.688, 1.162, 6.41], [2.113, 5.855, 10.682], [2.917, 7.122, 7.506], [8.933, 7.582, 11.69], [1.077, 0.79, 19.308], [3.235, 9.855, 19.671], [9.627, 2.343, 18.339], [6.637, 0.103, 23.752], [7.763, 5.708, 16.334], [9.472, 3.479, 13.388], [8.567, 5.88, 22.112], [1.179, 8.114, 19.321], [6.066, 8.804, 16.784], [9.831, 3.839, 21.371], [8.332, 2.862, 15.658], [1.351, 9.29, 15.231], [4.013, 4.256, 17.026], [4.785, 0.236, 17.731], [2.988, 0.809, 18.173], [5.107, 6.689, 19.15], [0.126, 2.255, 20.404], [5.164, 5.68, 22.622], [9.048, 7.408, 20.038], [5.443, 2.186, 20.852], [7.902, 0.431, 17.545], [3.477, 9.271, 22.58], [7.836, 8.937, 15.842], [10.241, 5.794, 20.791], [7.503, 7.458, 21.406], [7.521, 1.547, 12.855], [5.665, 3.159, 16.663], [5.699, 6.068, 17.27], [6.549, 4.681, 23.596], [9.667, 1.069, 14.428], [0.269, 7.38, 21.876], [5.397, 9.722, 22.562], [6.362, 10.192, 18.685], [6.345, 8.289, 19.618], [7.311, 2.546, 21.663], [10.309, 5.797, 18.733], [8.172, 4.385, 17.845], [6.084, 5.961, 20.799], [1.889, 2.343, 21.497], [3.59, 7.393, 20.327], [2.641, 0.414, 21.325], [5.962, 7.75, 22.732], [3.443, 7.418, 17.823], [10.09, 7.734, 18.039], [6.442, 1.856, 19.113], [6.282, 0.135, 20.945], [4.523, 3.966, 21.599], [8.239, 7.467, 17.318], [3.41, 6.411, 23.124], [2.803, 3.953, 20.415], [4.086, 4.765, 18.984], [10.138, 0.447, 17.722], [8.445, 9.137, 22.023], [9.789, 0.671, 21.467], [2.836, 2.529, 17.076], [8.801, 2.267, 23.702], [0.991, 7.394, 16.501], [1.737, 5.506, 21.09], [4.357, 1.157, 22.149], [0.061, 4.241, 17.538], [1.962, 5.061, 17.178], [8.079, 0.795, 22.583], [3.688, 2.046, 19.721], [10.121, 9.111, 20.853], [8.203, 3.922, 22.797], [1.167, 3.596, 19.24], [9.527, 9.573, 18.957], [9.82, 9.399, 16.339], [2.36, 7.538, 21.88], [1.355, 9.47, 21.628], [7.415, 2.567, 17.497], [4.689, 7.57, 15.97], [3.046, 3.469, 14.832], [7.745, 7.271, 14.796], [2.063, 2.734, 15.742], [2.752, 8.322, 19.218], [3.137, 8.521, 15.375], [3.42, 0.014, 13.205], [2.162, 6.61, 17.201], [0.487, 2.896, 15.736], [6.324, 0.222, 11.392], [5.895, 3.005, 14.145], [8.475, 9.508, 13.42], [0.031, 7.94, 14.057], [1.516, 0.09, 16.849], [1.838, 0.302, 10.625], [6.787, 6.275, 13.853], [0.366, 6.438, 15.181]]}, "structure_after_r2SCAN": {"cell_angstrom": [10.5, 10.5, 29.0], "elements": "Si O O Si Si Si Si O O Si Si O Si O O O O O O Si O O Si O O O O Si O Si O Si O O O O O O Si O O O Si O Si O Si Si O Si O Si Si O O Si O O O O O O O Si O Si O O O O O O O O O O Hf O O O O O O Hf Hf O Hf Hf Hf Hf O Hf O O Hf Hf Hf O O O O O O Hf Hf O O O O O O O Hf O O Hf O O O O O Hf O Hf O O O O O O O Hf O Hf O Hf Hf O O O Hf O Hf Hf O O Be Be O Be Be O Sr Sr O O O O Be Be", "tags": "1110011111001010100011011001101010001010101110000111001010011011011101011112112112111111121112112111212211211121221112212111221212211211211122111111111111111111", "positions_angstrom": [[2.52, 4.563, 14.359], [4.337, 4.7, 10.583], [3.874, 7.028, 11.809], [3.596, 3.694, 6.638], [5.059, 10.08, 8.458], [9.557, 8.481, 12.505], [8.005, 0.203, 13.767], [5.226, 6.91, 14.083], [3.7, 0.865, 12.233], [9.432, 2.228, 14.831], [6.963, 6.134, 8.225], [6.933, 4.547, 8.516], [0.235, 0.16, 10.969], [4.485, 0.013, 5.248], [1.111, 5.255, 14.391], [4.47, 0.942, 7.762], [4.408, 9.262, 13.159], [0.477, 1.61, 7.905], [4.698, 9.013, 7.31], [1.615, 8.083, 7.097], [7.119, -0.623, 14.813], [10.246, 5.806, 9.361], [4.222, 6.594, 6.591], [0.104, 4.092, 11.43], [8.255, 3.327, 10.839], [10.227, 4.294, 7.247], [6.672, 10.283, 8.624], [4.901, 7.815, 12.787], [1.965, -0.288, 14.127], [5.058, 1.201, 6.244], [10.126, 1.494, 11.651], [3.952, 9.093, 5.846], [9.82, 10.468, 9.648], [4.401, 7.62, 5.31], [2.312, 8.982, 5.888], [0.42, 6.954, 7.024], [3.266, 4.666, 12.904], [8.428, 6.353, 7.523], [4.404, 3.374, 9.684], [5.656, 6.439, 7.333], [3.596, 5.154, 15.483], [4.059, 3.789, 8.185], [3.254, 0.762, 10.715], [3.39, 2.215, 10.076], [7.331, 3.283, 9.501], [4.502, 2.638, 5.794], [7.608, 0.792, 7.726], [0.862, 3.185, 7.722], [8.03, 2.126, 8.597], [7.279, 6.878, 11.341], [6.515, 4.628, 14.749], [0.771, 4.862, 10.2], [9.959, 5.845, 7.763], [2.048, 3.235, 6.622], [0.266, 9.239, 11.707], [10.395, 0.1, 8.159], [6.981, 6.836, 9.699], [1.39, 3.783, 9.149], [3.802, 5.15, 5.99], [4.3, 10.142, 9.904], [6.236, 8.081, 11.823], [8.996, 0.065, 7.296], [9.51, 4.825, 16.097], [3.351, 5.546, 11.551], [0.916, 9.347, 7.898], [9.514, 2.993, 11.873], [5.875, 2.689, 9.946], [6.889, 5.666, 12.285], [6.688, 1.162, 6.41], [1.946, 5.76, 10.797], [2.917, 7.122, 7.506], [8.834, 7.34, 11.579], [0.762, 0.215, 19.394], [2.928, 9.294, 19.716], [9.262, 1.747, 18.455], [6.294, -0.48, 23.815], [7.466, 5.142, 16.392], [9.345, 3.145, 13.478], [8.224, 5.297, 22.175], [0.879, 7.539, 19.388], [5.763, 8.245, 16.912], [9.488, 3.256, 21.433], [8.11, 2.297, 15.745], [1.094, 8.859, 15.24], [3.712, 3.76, 17.084], [4.446, -0.283, 17.744], [2.672, 0.297, 18.225], [4.79, 6.127, 19.22], [-0.214, 1.672, 20.508], [4.822, 5.097, 22.684], [8.724, 6.83, 20.112], [5.105, 1.605, 20.918], [7.533, -0.168, 17.522], [3.135, 8.688, 22.643], [7.6, 8.387, 16.037], [9.896, 5.211, 20.869], [7.161, 6.875, 21.468], [7.128, 1.367, 13.064], [5.383, 2.667, 16.65], [5.381, 5.499, 17.316], [6.207, 4.098, 23.658], [9.466, 0.659, 14.361], [-0.073, 6.798, 21.938], [5.054, 9.139, 22.624], [6.0, 9.628, 18.725], [6.009, 7.722, 19.695], [6.968, 1.963, 21.725], [10.008, 5.205, 18.812], [7.84, 3.801, 17.905], [5.743, 5.375, 20.85], [1.546, 1.76, 21.559], [3.269, 6.82, 20.394], [2.299, -0.168, 21.387], [5.62, 7.168, 22.795], [3.136, 6.874, 17.881], [9.786, 7.172, 18.148], [6.109, 1.292, 19.155], [5.94, -0.448, 21.007], [4.18, 3.384, 21.661], [7.947, 6.815, 17.445], [3.068, 5.828, 23.186], [2.471, 3.382, 20.488], [3.744, 4.205, 19.043], [9.845, -0.125, 17.834], [8.103, 8.554, 22.086], [9.447, 0.088, 21.53], [2.614, 1.994, 17.06], [8.459, 1.684, 23.764], [0.675, 6.81, 16.588], [1.395, 4.923, 21.152], [4.015, 0.574, 22.211], [-0.3, 3.603, 17.671], [1.655, 4.524, 17.196], [7.736, 0.213, 22.645], [3.356, 1.49, 19.784], [9.774, 8.534, 20.946], [7.861, 3.34, 22.86], [0.86, 2.979, 19.285], [9.17, 9.016, 19.058], [9.576, 8.797, 16.519], [2.018, 6.956, 21.942], [1.013, 8.887, 21.691], [7.07, 2.0, 17.524], [4.384, 7.055, 16.02], [2.685, 2.986, 14.758], [7.611, 6.85, 14.849], [1.802, 2.2, 15.744], [2.454, 7.765, 19.296], [2.819, 7.941, 15.352], [3.233, -0.267, 13.298], [1.85, 6.072, 17.325], [0.235, 2.368, 15.83], [6.278, -0.034, 11.413], [5.394, 2.726, 14.082], [8.38, 9.672, 12.505], [-0.31, 8.092, 13.92], [1.2, -0.398, 16.92], [1.752, 0.32, 10.428], [6.676, 5.919, 13.873], [0.234, 5.628, 15.574]]}, "run_times": ["melt and quench of 2 cells with the learned potential PET-MAD, 64 runs (160 atoms): 2,404 to 5,234 s each on 4 vCPUs (AMD EPYC, Intel Xeon).", "r²SCAN relaxation, 128 runs (160 atoms): 104 to 851 s each on 16 vCPUs (AMD EPYC, Intel Xeon).", "HSE06 single point, 4 runs (160 atoms): 372 to 573 s each on 16 vCPUs (AMD EPYC, Intel Xeon)."]}